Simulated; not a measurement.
{"formula": "Ag2Sc2TiS6", "space_group": "P-31m", "property": "orbital make-up of the electronic states", "method": {"name": "r²SCAN, with Löwdin's projections of the states", "program": "our DFT code", "known_error": "In our tests on 61 crystals, our DFT code and VASP agreed within 0.05 eV on a centre and 1 point on a share nine times in ten, but another choice of orbitals often changes a share by 10 to 60% of itself, and typically moves a centre by 0.1 eV, or by 0.3 for an early metal's d and 0.7 for a metal's p."}, "notes": ["Our DFT code projects the states on free atoms' orbitals, made orthogonal by Löwdin's method, and our own script averages over energy, so counts and shares are approximate.", "A shell's centre is the mean energy of the middle 80% of its filled states, over all its element's atoms, and its marks are the means around their 10% and 90% points. Its count includes its share of the bonds, so a formally empty shell has one too.", "The shares of the highest filled and the lowest empty state are means over any states that are degenerate with them. Those within 0.3 eV can differ, since a flatter band nearby can outweigh that state.", "The rest of the states lies in shells that aren't named, such as most elements' outer s, or in no orbital, as between the atoms. Most metals' empty p shells aren't projected on, so their neighbours' counts and shares take in part of that weight.", "The d shell of Sc is wide enough to take in part of the neighbours' states, so its weight in the filled states can be too high.", "The remaining notes are on the crystal's structure and ground state.", "r²SCAN puts Cu's and Ag's filled d levels too high, so such a compound's gap is typically 0.6 to 1.1 eV too narrow, and can close."], "values": {"filled_shells": {"Ag 4d": {"electrons_per_atom": 9.8, "centre_eV": -3.43, "lower_mark_eV": -4.6, "upper_mark_eV": -1.6}, "Sc 3d": {"electrons_per_atom": 1.7, "centre_eV": null, "lower_mark_eV": null, "upper_mark_eV": -1.2}, "Ti 3d": {"electrons_per_atom": 2.6, "centre_eV": -3.06, "lower_mark_eV": null, "upper_mark_eV": -1.2}, "S 3p": {"electrons_per_atom": 4.8, "centre_eV": -2.91, "lower_mark_eV": -4.8, "upper_mark_eV": -0.9}}, "shares_within_0.3_eV_of_the_valence_band_top_percent": {"S 3p": 74, "Ag 4d": 19, "Sc 3d": 2, "Ti 3d": 2, "the rest": 2}, "shares_within_0.3_eV_of_the_conduction_band_bottom_percent": {"Ti 3d": 59, "Sc 3d": 16, "S 3p": 13, "Ag 4d": 2, "the rest": 9}, "shares_of_the_highest_filled_state_percent": {"S 3p": 85, "Ag 4d": 14, "the rest": 1}, "shares_of_the_lowest_empty_state_percent": {"Ti 3d": 59, "Sc 3d": 24, "S 3p": 9, "the rest": 8}}, "structure": {"cell": {"a": 6.267, "c": 6.348}, "sites": [["Ag", "2c", "1/3", "2/3", 0], ["Sc", "2d", "1/3", "2/3", 0.5], ["Ti", "1b", 0, 0, 0.5], ["S", "6k", 0.3187, 0, 0.2746]], "relaxed_in": "r²SCAN", "starting_structure": "a calculated one from the Alexandria database"}, "ground_state": {"method": "r²SCAN", "program": "our DFT code", "energy_above_hull_meV_per_atom": 18, "magnetic_order": "none"}, "notes_on_the_results": {"notes": ["Part of Sc 3d lies far down, among the s bands, which pull its lower mark down to −9.9 eV, and can pull its centre too, which comes out at −3.26 eV, so neither is given as a value.", "Part of Ti 3d lies far down, among the s bands, which pull its lower mark down to −7.5 eV, so that isn't given as a value.", "Energies are from the valence-band top, and states are counted down to −12 eV, or −17 for Sc 3d, Ti 3d and S 3p. A shell may have gaps between its marks, so its centre is a mean and needn't be a level. Weight in a distant band can pull a mark far out, and the centre too."]}, "run_times": {"this_property": ["Our DFT code, r²SCAN single point with density of states (11 atoms, 180 k-points, 900-point k-mesh for the density of states): 16 s on 16 vCPUs (AMD EPYC)."]}}